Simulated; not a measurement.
{"formula": "Pt5S4", "space_group": "P2_1/c", "property": "relaxed structure and formation energy", "method": {"name": "r²SCAN", "program": "our DFT code", "known_error": "On compounds other than oxides and halides in our tests, it missed measured formation enthalpies by 0.06 eV per atom and volumes by 1.6% on average. Its competing phases and elements may have used any of our builds. Put on one zero, their energies agreed within 0.13 meV per atom in nine of ten, but about one magnetic run in fifty ended in another state."}, "notes": ["A learned potential took the relaxation's first steps, and DFT finished it. No distortion of lower symmetry was looked for, except any that an order of spins or orbitals brings, so the crystal may be unstable against one.", "The values with spin–orbit coupling rest on a further run, with no atom moved. All the others leave it out. In our tests on six compounds, our DFT code and VASP differed by 0.01 eV per atom on average in the coupling's effect on the formation energy.", "The hull is built from a list of measured and predicted phases of these elements, in the same method. Most of those were relaxed by a learned potential and then loosely by DFT, which in a few left the potential's cell as it was.", "In our tests the cohesive energies of 22 transition metals missed by 0.4 eV per atom on average, and a compound carries its elements' errors in proportion.", "The states at the Fermi level are averaged over about 0.1 eV.", "A label such as Pt1 counts that element's sites, in the structure's order.", "The formation energy is relative to fcc Pt and orthorhombic S₈.", "Our list of phases has no other structure of this formula, so none was compared."], "values": {"formation_energy_eV_per_atom": -0.411, "energy_above_hull_meV_per_atom": 73, "cohesive_energy_eV_per_atom": 4.88, "band_gap_eV": 0.0, "states_at_fermi_level_per_eV_per_atom": 0.32, "unenhanced_sommerfeld_coefficient_mJ_per_K2_per_mol_of_atoms": 0.76, "density_g_per_cm3": 12.08, "volume_Å3_per_atom": 16.86, "magnetic_order": "none", "formation_energy_with_spin_orbit_eV_per_atom": -0.395, "band_gap_with_spin_orbit_eV": 0.0, "states_at_fermi_level_with_spin_orbit_per_eV_per_atom": 0.31, "dimensions_of_bonding": 3, "is_polar": false, "nearest_neighbours_Å": {"Pt–S": 2.35}, "neighbours": {"Pt1": "2 S at 2.35 Å (180° apart) and 4 Pt (2 at 2.60 and 2 at 2.64 Å)", "Pt2": "4 S (2 at 2.36, 1 at 2.47 and 1 at 2.51 Å) and 2 Pt at 2.63 and 2.64 Å [PtS₄, with angles of 80 to 161°]", "Pt3": "3 S (1 at 2.36, 1 at 2.38 and 1 at 2.39 Å) and 3 Pt (1 at 2.60, 1 at 2.63 and 1 at 2.65 Å)", "S1": "4 Pt (1 at 2.35, 2 at 2.36 and 1 at 2.51 Å)", "S2": "4 Pt at 2.36 to 2.47 Å"}, "lowest_mixture_of_other_formulas": [{"formula": "PtS", "space_group": "P4_2/mmc", "share_of_atoms": 0.889, "formation_energy_eV_per_atom": -0.546, "structure_is_from": "the Materials Project"}, {"formula": "Pt", "share_of_atoms": 0.111}], "energy_above_that_mixture_meV_per_atom": 73}, "structure": {"cell": {"a": 6.437, "b": 4.484, "c": 10.738, "beta": 101.64}, "sites": [["Pt", "2a", 0, 0, 0], ["Pt", "4e", 0.2236, 0.158, 0.6779], ["Pt", "4e", 0.3328, 0.6733, 0.9999], ["S", "4e", 0.0884, 0.1332, 0.3635], ["S", "4e", 0.4923, 0.5416, 0.3561]], "relaxed_in": "r²SCAN", "before_relaxation": {"source": "a calculated one from the Open Quantum Materials Database", "space_group": "P2_1/c", "cell": {"a": 6.48, "b": 4.513, "c": 10.777, "beta": 101.52}, "sites": [["Pt", "2a", 0, 0, 0], ["Pt", "4e", 0.2242, 0.1593, 0.679], ["Pt", "4e", 0.333, 0.6736, 0.9999], ["S", "4e", 0.0877, 0.1324, 0.3638], ["S", "4e", 0.492, 0.5403, 0.3562]]}}, "notes_on_the_results": {"notes": ["Through its 2 S, Pt1 shares corners with 6 Pt (Pt–S–Pt 102 to 114°). Through its 4 S, Pt2 shares corners with 12 Pt (Pt–S–Pt 102 to 122°). Through its 3 S, Pt3 shares an edge with 1 Pt, and corners with 7 Pt (Pt–S–Pt 103 to 115°).", "The relaxed crystal is itself among the listed phases, one built by analogy with a form of Pt₅Se₄.", "No lower state came from starting with parallel spins."]}, "run_times": {"relaxation_and_ground_state": ["The learned potential PET-MAD, first guess at the structure, which DFT may not use (18 atoms): 16 s on 4 vCPUs (AMD EPYC).", "Our DFT code, r²SCAN single point, 2 runs (18 atoms, spin-polarised): 8 s (36 k-points) and 8 s (120 k-points, light settings) on 16 vCPUs (AMD EPYC).", "Our DFT code, r²SCAN single point, 3 runs (18 atoms): from 27 s (120 k-points, spin-polarised, light settings) to 40 s (288 k-points) on 4 vCPUs, summing to 98 s.", "Our DFT code, r²SCAN relaxation (18 atoms, 140 k-points, 4 steps): 13 s on 16 vCPUs (AMD EPYC).", "Our DFT code, r²SCAN single point with band energies (18 atoms, 150 k-points, bands at 225 k-points): 17 s on 16 vCPUs (AMD EPYC).", "Our DFT code, r²SCAN single point with density of states (18 atoms, 72 k-points, 576-point k-mesh for the density of states): 20 s on 16 vCPUs (AMD EPYC).", "Our DFT code, r²SCAN+SOC single point with density of states (18 atoms, 72 k-points, 576-point k-mesh for the density of states): 75 s on 16 vCPUs (AMD EPYC).", "Together these used 45 vCPU-minutes."]}}